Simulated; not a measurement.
{"formula": "CaCdPb", "space_group": "P-62m", "property": "plasma frequency and Fermi velocity", "method": {"name": "r²SCAN", "program": "The DFT code and BoltzTraP2 26.3.1", "known_error": "In our tests on 28 metals, its plasma frequencies missed the measured ones by 13% in the median and were mostly too high, most of all in the magnets Fe and FeSn, at 1.7 and 2.6 times the measured."}, "notes": ["BoltzTraP2 interpolated the bands from 190 irreducible k-points. The sums over the Fermi surface are at 300 K, without spin–orbit coupling. The plasma frequency is Drude's, unscreened. All electrons are taken to have one mean free path λ, which isn't calculated. Correlations that make electrons heavier are left out.", "The remaining notes are on the crystal's structure and ground state.", "A real form can lie above another if it is made at high pressure or temperature. DFT can also misrank two forms, as r²SCAN puts rutile above anatase, and hcp Co above bcc."], "caution": "The crystal's structure or ground state is in some doubt; see the notes after the results.", "values": {"plasma_frequency_eV": 2.09, "rms_fermi_velocity_1e5_m_per_s": 5.01, "resistivity_times_mean_free_path_1e-16_ohm_m2": 58.6, "lowest_plasma_frequency_eV": 1.95, "highest_plasma_frequency_eV": 2.16, "resistivity_times_mean_free_path_along_best_axis_1e-16_ohm_m2": 54.7, "resistivity_times_mean_free_path_along_worst_axis_1e-16_ohm_m2": 68.4}, "structure": {"cell": {"a": 7.795, "c": 4.746}, "sites": [["Ca", "3f", 0.4253, 0, 0], ["Cd", "3g", 0.7493, 0, 0.5], ["Pb", "1a", 0, 0, 0], ["Pb", "2d", "1/3", "2/3", 0.5]], "relaxed_in": "r²SCAN", "starting_structure": "a calculated one from the Materials Project"}, "ground_state": {"method": "r²SCAN", "program": "dft", "energy_above_hull_meV_per_atom": 8, "magnetic_order": "none"}, "notes_on_the_results": {"notes": ["The plasma frequency is 2.16 eV in the ab plane and 1.95 along c, with a root mean square of 2.09. On their own k-mesh, these sums have 0.19 states per eV and atom at the Fermi level.", "The resistivity times λ is 54.7 × 10⁻¹⁶ Ω m² in the ab plane and 68.4 along c, with a harmonic mean of 58.6.", "The remaining notes are on the crystal's structure and ground state.", "The crystal lies 8 meV per atom above another structure of this formula, one from our own calculations in space group P6_3mc."]}, "run_times": {"this_property": ["r²SCAN single point with band energies (9 atoms, 225 k-points, bands at 42 k-points): 26 s on 4 vCPUs (AMD EPYC).", "r²SCAN single point with band energies, 4 runs (9 atoms, 225 k-points): from 14 s (bands at 96 k-points) to 26 s (bands at 320 k-points) on 16 vCPUs (AMD EPYC), summing to 80 s.", "BoltzTraP2, band interpolation and Boltzmann transport, 3 runs (9 atoms, 3 bands): from 4 s (42 irreducible k-points) to 4 s (190 irreducible k-points) on 4 vCPUs (AMD EPYC), summing to 12 s.", "Together these used 24 vCPU-minutes."]}}